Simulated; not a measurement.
{"formula": "Cu9O2(PO4)4(OH)2", "space_group": "P-1", "property": "Bader charges", "method": {"name": "r²SCAN+U (U = 3 eV on Cu), with Bader's analysis of the density", "program": "our DFT code", "known_error": "In our tests on over 100 crystals, our DFT code's and VASP's mean charges of an element differed by 0.01 e in the median, and by about 0.3 e at most, in perchlorates, where our DFT code's match a calculation with all the electrons."}, "notes": ["Sites are numbered by element in the order of the structure's list, and are given only where an element's atoms differ by 0.05 e or more.", "A Bader charge is not an oxidation state: in a salt it's usually smaller, and in an alloy it also counts how the atoms share the space.", "Our own script averages the atoms' charges, and gives any maximum of the density on a bond between two like atoms of a non-metal or metalloid to those atoms.", "The remaining notes are on the crystal's structure and ground state.", "In our tests on ten oxides and oxychlorides of divalent Cu, the gap in r²SCAN with a U missed measured ones by 0.4 eV on average, and was from 1.0 too narrow to 0.4 too wide.", "r²SCAN+U can choose the wrong magnetic order, or give one to a crystal that really has none."], "values": {"mean_charges_e": {"Cu": 1.28, "H": 0.63, "P": 3.87, "O": -1.41}, "charges_of_unlike_sites_e": {"Cu1": 1.21, "Cu2": 1.26, "Cu3": 1.3, "Cu4": 1.31, "Cu5": 1.27, "O1": -1.48, "O2": -1.48, "O3": -1.46, "O4": -1.13, "O5": -1.19, "O6": -1.49, "O7": -1.48, "O8": -1.49, "O9": -1.48, "O10": -1.46}, "mean_basin_volumes_Å3": {"Cu": 10.6, "H": 1.5, "P": 2.7, "O": 13.3}}, "structure": {"cell": {"a": 5.926, "b": 8.17, "c": 8.845, "alpha": 113.65, "beta": 102.49, "gamma": 94.31}, "sites": [["Cu", "1a", 0, 0, 0], ["Cu", "2i", 0.0256, 0.3227, 0.3569], ["Cu", "2i", 0.1804, 0.4009, 0.0565], ["Cu", "2i", 0.3179, 0.217, 0.6798], ["Cu", "2i", 0.4337, 0.179, 0.2887], ["H", "2i", 0.1307, 0.0438, 0.3784], ["P", "2i", 0.2002, 0.753, 0.4064], ["P", "2i", 0.3386, 0.7283, 0.9703], ["O", "2i", 0.0091, 0.8255, 0.3147], ["O", "2i", 0.0851, 0.5985, 0.4386], ["O", "2i", 0.1555, 0.5667, 0.9452], ["O", "2i", 0.1644, 0.2431, 0.1669], ["O", "2i", 0.221, 0.1697, 0.4343], ["O", "2i", 0.2736, 0.9093, 0.0775], ["O", "2i", 0.3331, 0.9066, 0.583], ["O", "2i", 0.3332, 0.7121, 0.7903], ["O", "2i", 0.3667, 0.6729, 0.2953], ["O", "2i", 0.414, 0.2824, 0.9357]], "relaxed_in": "r²SCAN+U (U = 3 eV on Cu)", "starting_structure": "a measured one from the Crystallography Open Database"}, "ground_state": {"method": "r²SCAN+U", "program": "our DFT code", "energy_above_hull_meV_per_atom": 0, "magnetic_order": "antiferromagnetic"}, "run_times": {"this_property": ["Our DFT code, r²SCAN+U single point with Bader charges (70 atoms, 56 k-points, spin-polarised): 7.3 min on 16 vCPUs (AMD EPYC)."]}}